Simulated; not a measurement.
{"material": "amorphous AlBO₃ on 4H-SiC", "family": "amorphous insulators on GaN and silicon carbide", "design": {"channel": "4H-SiC", "host": "Al", "guest": "B", "share": 0.5, "nitrogen": 0}, "what": "one cell of amorphous AlBO₃", "formula": "Al26B26O78", "method": "Quenched from the melt with the learned potential PET-MAD, which also gave the vibrations, and relaxed with its cell in r²SCAN (our DFT code). The gap with vibrations is from one snapshot, so its difference from the gap at rest is noisy. A gap is at Γ. It passes over one filled level for every 20 anions, and up to as many empty ones that are spread over fewer than ten atoms. The optical permittivity is from r²SCAN in VASP.", "check_against_measurements": {"summary": "Barriers for holes were compared with 18 photoemission values from three groups, mostly of simple oxides on GaN. A change of insulator within one group's values was 0.63 eV off, against 1.03 eV for predicting no change, but among the metal oxides alone it was hardly better than predicting no change. Barriers for electrons failed the same check (1.6 eV off, no better than no change), and oxynitrides, the interface's own dipole and the other properties are unchecked.", "properties": {"barrier for holes": {"bar": "missed, with an error in a change of 0.63 eV, where 0.5 was allowed and predicting no change gives 1.03", "least_change_taken_as_resolved": "0.65 eV"}}, "failed": {"barrier for electrons": "an error in a change of 1.63 eV, against a bar of 0.50 and 1.60 for predicting no change"}}, "known_limit": "Against 12 measured cases on GaN and SiC, ten of this method's conduction edges were within about 0.8 eV, as often high as low. MgO's was about 3 eV too low, and that of an oxide of Al and Ti 1.5 eV too high. So a change in the barrier for electrons between insulators was no better than predicting none.", "caveats": ["By our own rule, a cell is partly crystallised if its cations' strongest Bragg peak is over half a perfect crystal's. Glassy ones have 0.15 to 0.4 of it, and some lie between.", "The hybrid's gaps of these glasses can miss those of real films by about 2 eV either way. Silica's is 9.9 eV against a measured 8.9 (Afanas'ev and Stesmans, 2000), and MgO's barriers on GaN are 2.3 eV for holes and 0.1 for electrons, against a measured 1.2 and 2.8 (Supardan and colleagues, 2019)."], "quench_ps": 14.7, "partly_crystallised": false, "density_g_cm3": 2.352, "optical_permittivity_zz": 2.392, "gap_ev": {"r2scan": 5.184, "hse06": 6.319, "dielectric_dependent_pbe0": 8.767, "dielectric_dependent_pbe0_with_vibrations": 8.455}, "cations": {"Al": {"anions_around": 4.577, "median_bond_angstrom": 1.817}, "B": {"anions_around": 3.038, "median_bond_angstrom": 1.371}}, "largest_force_left_ev_angstrom": 0.057, "structure_from_learned_potential": {"lattice_angstrom": [[11.684, 0.0, 0.0], [0.0, 11.684, 0.0], [0.0, 0.0, 11.684]], "sites_fractional": [["O", 0.1628, 0.8443, 0.9755], ["O", 0.2677, 0.6147, 0.9626], ["Al", 0.5375, 0.0952, 0.8121], ["O", 0.6555, 0.5012, 0.4657], ["O", 0.1857, 0.2365, 0.2898], ["B", 0.1142, 0.4979, 0.5906], ["O", 0.1656, 0.0125, 0.6044], ["O", 0.5712, 0.4367, 0.8871], ["O", 0.2996, 0.3092, 0.1418], ["Al", 0.4946, 0.3717, 0.777], ["O", 0.8905, 0.3635, 0.3048], ["Al", 0.7731, 0.1127, 0.2052], ["O", 0.9775, 0.0305, 0.535], ["Al", 0.8816, 0.4239, 0.1662], ["O", 0.6739, 0.1834, 0.5308], ["Al", 0.9735, 0.1903, 0.0106], ["O", 0.0428, 0.1632, 0.6761], ["B", 0.0648, 0.0708, 0.6087], ["Al", 0.5615, 0.0785, 0.1168], ["O", 0.2579, 0.2605, 0.7344], ["Al", 0.9217, 0.2041, 0.7744], ["Al", 0.3636, 0.5543, 0.2672], ["Al", 0.9702, 0.0189, 0.1656], ["Al", 0.9085, 0.4911, 0.7274], ["O", 0.7338, 0.452, 0.1493], ["O", 0.8363, 0.9686, 0.2182], ["Al", 0.0379, 0.4567, 0.9791], ["O", 0.4648, 0.6932, 0.2101], ["O", 0.4727, 0.1791, 0.0715], ["B", 0.2209, 0.5814, 0.0728], ["Al", 0.412, 0.8331, 0.1808], ["O", 0.3494, 0.8553, 0.526], ["O", 0.5498, 0.8336, 0.4967], ["O", 0.6241, 0.6247, 0.1033], ["O", 0.0045, 0.754, 0.8775], ["O", 0.1626, 0.544, 0.4922], ["O", 0.1509, 0.4934, 0.0728], ["O", 0.9441, 0.5574, 0.1337], ["B", 0.259, 0.6077, 0.4854], ["Al", 0.2033, 0.7381, 0.2819], ["B", 0.6803, 0.4704, 0.8868], ["B", 0.5853, 0.5447, 0.384], ["O", 0.9281, 0.8492, 0.6135], ["B", 0.2559, 0.3187, 0.2562], ["O", 0.3928, 0.8222, 0.9978], ["B", 0.3272, 0.21, 0.8146], ["B", 0.5738, 0.6456, 0.2043], ["O", 0.3252, 0.6304, 0.5748], ["O", 0.822, 0.7626, 0.2212], ["O", 0.2648, 0.0697, 0.1291], ["O", 0.2889, 0.1573, 0.9078], ["O", 0.5659, 0.061, 0.6704], ["O", 0.4153, 0.4809, 0.1449], ["O", 0.172, 0.4077, 0.647], ["Al", 0.6088, 0.1821, 0.3797], ["B", 0.0505, 0.7984, 0.9749], ["O", 0.7523, 0.4426, 0.7936], ["O", 0.851, 0.2714, 0.4862], ["O", 0.3632, 0.3839, 0.972], ["O", 0.1547, 0.8305, 0.4147], ["O", 0.0438, 0.2105, 0.879], ["O", 0.5068, 0.9352, 0.1014], ["B", 0.7931, 0.8625, 0.2656], ["O", 0.8698, 0.658, 0.7495], ["B", 0.8353, 0.289, 0.37], ["Al", 0.2284, 0.948, 0.4877], ["B", 0.4412, 0.8516, 0.4539], ["O", 0.6269, 0.6166, 0.3041], ["B", 0.3677, 0.3974, 0.0867], ["B", 0.9451, 0.66, 0.8407], ["O", 0.7977, 0.6442, 0.518], ["Al", 0.5915, 0.9431, 0.3696], ["O", 0.2892, 0.6478, 0.3737], ["O", 0.3602, 0.3569, 0.5666], ["O", 0.2796, 0.0403, 0.3895], ["O", 0.4988, 0.2733, 0.3729], ["O", 0.2967, 0.408, 0.3218], ["O", 0.9583, 0.3475, 0.0502], ["O", 0.5057, 0.7615, 0.6817], ["O", 0.7041, 0.1089, 0.0651], ["B", 0.4645, 0.9139, 0.9865], ["O", 0.5561, 0.054, 0.4654], ["Al", 0.3292, 0.1807, 0.0492], ["Al", 0.9441, 0.6973, 0.1756], ["Al", 0.826, 0.7438, 0.6276], ["B", 0.5872, 0.8023, 0.6138], ["O", 0.6965, 0.815, 0.6391], ["O", 0.5982, 0.382, 0.6673], ["O", 0.49, 0.9803, 0.8983], ["O", 0.2622, 0.8496, 0.1929], ["O", 0.9508, 0.867, 0.4143], ["Al", 0.3619, 0.7499, 0.6524], ["B", 0.9512, 0.9174, 0.526], ["O", 0.6155, 0.0674, 0.2606], ["Al", 0.2804, 0.7642, 0.9138], ["O", 0.3566, 0.4411, 0.7541], ["O", 0.2822, 0.7682, 0.7712], ["Al", 0.1681, 0.9532, 0.0984], ["O", 0.0939, 0.9905, 0.2412], ["O", 0.0446, 0.0365, 0.0367], ["O", 0.4719, 0.5107, 0.3808], ["Al", 0.2791, 0.4718, 0.885], ["B", 0.5984, 0.0949, 0.5689], ["O", 0.9089, 0.1564, 0.1536], ["Al", 0.4093, 0.3729, 0.4286], ["O", 0.0479, 0.7317, 0.2883], ["O", 0.9568, 0.351, 0.7496], ["B", 0.7488, 0.5431, 0.5231], ["O", 0.1431, 0.4153, 0.871], ["O", 0.9996, 0.7995, 0.0779], ["B", 0.6969, 0.5343, 0.0789], ["O", 0.4465, 0.2216, 0.7943], ["B", 0.7344, 0.1443, 0.951], ["O", 0.0151, 0.5353, 0.6293], ["B", 0.7868, 0.2147, 0.568], ["O", 0.7334, 0.5342, 0.9662], ["Al", 0.1064, 0.3027, 0.768], ["O", 0.8094, 0.1883, 0.6753], ["O", 0.7844, 0.465, 0.6105], ["B", 0.0443, 0.8142, 0.3762], ["Al", 0.2079, 0.0897, 0.2751], ["O", 0.25, 0.6325, 0.1739], ["O", 0.7145, 0.8741, 0.3474], ["O", 0.7502, 0.2149, 0.3185], ["B", 0.2921, 0.3727, 0.6602], ["O", 0.4518, 0.8812, 0.3369], ["O", 0.6518, 0.1573, 0.876], ["O", 0.9653, 0.5506, 0.8784], ["O", 0.8459, 0.1623, 0.9204], ["B", 0.7019, 0.4219, 0.687]]}, "structure_after_r2scan": {"lattice_angstrom": [[12.053, 0.044, 0.051], [0.044, 11.34, 0.093], [0.051, 0.093, 11.521]], "sites_fractional": [["O", 0.1597, 0.8442, 0.9771], ["O", 0.2644, 0.6159, 0.9609], ["Al", 0.5402, 0.1035, 0.8139], ["O", 0.6556, 0.5043, 0.4664], ["O", 0.1829, 0.2445, 0.2926], ["B", 0.1103, 0.5007, 0.5868], ["O", 0.1727, 0.009, 0.6136], ["O", 0.5667, 0.4472, 0.8897], ["O", 0.3047, 0.3093, 0.1454], ["Al", 0.4893, 0.3839, 0.7795], ["O", 0.8954, 0.3587, 0.3018], ["Al", 0.7722, 0.1051, 0.202], ["O", 0.0008, 0.0286, 0.5224], ["Al", 0.8829, 0.4218, 0.1624], ["O", 0.6776, 0.189, 0.5346], ["Al", 0.971, 0.1852, 0.007], ["O", 0.0482, 0.1684, 0.6672], ["B", 0.0762, 0.0714, 0.6063], ["Al", 0.5641, 0.0795, 0.1143], ["O", 0.2577, 0.2613, 0.7362], ["Al", 0.9248, 0.1992, 0.7695], ["Al", 0.3708, 0.5558, 0.2661], ["Al", 0.9689, 0.011, 0.167], ["Al", 0.9065, 0.4939, 0.7239], ["O", 0.7413, 0.4646, 0.1608], ["O", 0.8381, 0.9586, 0.2214], ["Al", 0.0356, 0.4625, 0.9844], ["O", 0.4615, 0.6942, 0.208], ["O", 0.4709, 0.1781, 0.07], ["B", 0.2209, 0.58, 0.0732], ["Al", 0.4067, 0.8384, 0.1815], ["O", 0.3508, 0.8525, 0.5256], ["O", 0.5452, 0.8267, 0.4958], ["O", 0.6227, 0.6325, 0.1023], ["O", 0.0027, 0.7621, 0.8749], ["O", 0.157, 0.5489, 0.4857], ["O", 0.1513, 0.4917, 0.0747], ["O", 0.9529, 0.5537, 0.1209], ["B", 0.2557, 0.6055, 0.4845], ["Al", 0.2054, 0.7351, 0.2835], ["B", 0.6748, 0.4732, 0.8895], ["B", 0.5847, 0.5491, 0.386], ["O", 0.9034, 0.8712, 0.616], ["B", 0.2589, 0.3216, 0.2594], ["O", 0.385, 0.8303, 0.9988], ["B", 0.3289, 0.2092, 0.8143], ["B", 0.5705, 0.6521, 0.2037], ["O", 0.3142, 0.6225, 0.5794], ["O", 0.8305, 0.7465, 0.2307], ["O", 0.2588, 0.0734, 0.1313], ["O", 0.2935, 0.1502, 0.9081], ["O", 0.5692, 0.0617, 0.6732], ["O", 0.424, 0.4798, 0.1438], ["O", 0.1703, 0.4109, 0.6461], ["Al", 0.616, 0.1828, 0.379], ["B", 0.0487, 0.8038, 0.9736], ["O", 0.7459, 0.4406, 0.7973], ["O", 0.8541, 0.2644, 0.4843], ["O", 0.3611, 0.3845, 0.9709], ["O", 0.1547, 0.8253, 0.4199], ["O", 0.0412, 0.2016, 0.8736], ["O", 0.5061, 0.9342, 0.1013], ["B", 0.7949, 0.8497, 0.2691], ["O", 0.8693, 0.6646, 0.7472], ["B", 0.8385, 0.2836, 0.3672], ["Al", 0.2286, 0.9443, 0.4918], ["B", 0.4403, 0.8503, 0.4528], ["O", 0.6222, 0.6271, 0.3056], ["B", 0.3731, 0.3973, 0.0871], ["B", 0.9446, 0.6663, 0.8374], ["O", 0.7955, 0.6497, 0.5159], ["Al", 0.5936, 0.9354, 0.369], ["O", 0.2946, 0.6483, 0.375], ["O", 0.3568, 0.3561, 0.5663], ["O", 0.275, 0.0402, 0.3903], ["O", 0.5052, 0.2725, 0.3746], ["O", 0.3048, 0.4095, 0.3249], ["O", 0.9572, 0.344, 0.0465], ["O", 0.5007, 0.7397, 0.6788], ["O", 0.7033, 0.1072, 0.0613], ["B", 0.464, 0.9161, 0.986], ["O", 0.5711, 0.0509, 0.4666], ["Al", 0.3309, 0.1807, 0.0499], ["Al", 0.952, 0.6933, 0.1765], ["Al", 0.8154, 0.7521, 0.6268], ["B", 0.5796, 0.7908, 0.6147], ["O", 0.6836, 0.8098, 0.6438], ["O", 0.5942, 0.3915, 0.6702], ["O", 0.496, 0.9809, 0.896], ["O", 0.2609, 0.8517, 0.1953], ["O", 0.955, 0.8548, 0.4199], ["Al", 0.3603, 0.7425, 0.6524], ["B", 0.9527, 0.9206, 0.5244], ["O", 0.6194, 0.0648, 0.2579], ["Al", 0.278, 0.7697, 0.9138], ["O", 0.3508, 0.4473, 0.7538], ["O", 0.2838, 0.777, 0.7696], ["Al", 0.1661, 0.9556, 0.0999], ["O", 0.0909, 0.9907, 0.2445], ["O", 0.0447, 0.0363, 0.038], ["O", 0.4757, 0.5128, 0.3833], ["Al", 0.2711, 0.4701, 0.8851], ["B", 0.6057, 0.0955, 0.5717], ["O", 0.9034, 0.1498, 0.1502], ["Al", 0.4144, 0.3716, 0.431], ["O", 0.0549, 0.7268, 0.2876], ["O", 0.9545, 0.3509, 0.747], ["B", 0.7466, 0.5465, 0.5222], ["O", 0.1384, 0.4138, 0.8733], ["O", 0.9967, 0.8051, 0.0781], ["B", 0.6985, 0.5416, 0.0839], ["O", 0.4447, 0.2277, 0.7947], ["B", 0.7355, 0.1459, 0.9458], ["O", 0.0122, 0.5381, 0.6241], ["B", 0.7904, 0.2083, 0.5677], ["O", 0.7312, 0.5329, 0.9694], ["Al", 0.1037, 0.3014, 0.7651], ["O", 0.8174, 0.1713, 0.6726], ["O", 0.7808, 0.4656, 0.6119], ["B", 0.0488, 0.8073, 0.38], ["Al", 0.2004, 0.0927, 0.2783], ["O", 0.2538, 0.6291, 0.1742], ["O", 0.7122, 0.8624, 0.3457], ["O", 0.7531, 0.2119, 0.3166], ["B", 0.289, 0.3739, 0.6601], ["O", 0.4525, 0.8854, 0.3355], ["O", 0.6539, 0.1675, 0.8725], ["O", 0.9649, 0.5535, 0.8754], ["O", 0.845, 0.1589, 0.9167], ["B", 0.6971, 0.4249, 0.6901]]}, "run_times": ["r²SCAN and HSE06 on the channel's crystal in our DFT code (8 atoms): 8 s on 16 vCPUs (Intel Xeon).", "melt, quench and vibrations of the glass with PET-MAD, 6 runs (130 atoms): 977 to 2,703 s each on 4 vCPUs (AMD EPYC, Intel Xeon).", "r²SCAN relaxation of the glass in our DFT code, 6 runs (130 atoms): 220 to 573 s each on 16 vCPUs (AMD EPYC, Intel Xeon).", "levels of the glass in our DFT code, once with HSE06 and twice with dielectric-dependent PBE0, 6 runs (130 atoms): 246 to 554 s each on 16 vCPUs (AMD EPYC, Intel Xeon).", "melt and quench of the insulator on the channel with PET-MAD, 10 runs (300 atoms): 1,374 to 2,639 s each on 16 vCPUs (AMD EPYC, Intel Xeon).", "r²SCAN relaxation of the stack in our DFT code, 10 runs (396 atoms): 157 to 481 s each on 16 vCPUs (AMD EPYC, Intel Xeon)."]}